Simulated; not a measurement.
{"formula": "Mg3AuGa3Ge2", "space_group": "P-62m", "property": "plasma frequency and Fermi velocity", "method": {"name": "r²SCAN", "program": "The DFT code and BoltzTraP2 26.3.1", "known_error": "In our tests on 28 metals, its plasma frequencies missed the measured ones by 13% in the median and were mostly too high, most of all in the magnets Fe and FeSn, at 1.7 and 2.6 times the measured."}, "notes": ["BoltzTraP2 interpolated the bands from 288 irreducible k-points. The sums over the Fermi surface are at 300 K, without spin–orbit coupling. The plasma frequency is Drude's, unscreened. All electrons are taken to have one mean free path λ, which isn't calculated. Correlations that make electrons heavier are left out."], "values": {"plasma_frequency_eV": 4.7, "rms_fermi_velocity_1e5_m_per_s": 8.0, "resistivity_times_mean_free_path_1e-16_ohm_m2": 19.2, "lowest_plasma_frequency_eV": 4.59, "highest_plasma_frequency_eV": 4.92, "resistivity_times_mean_free_path_along_best_axis_1e-16_ohm_m2": 17.8, "resistivity_times_mean_free_path_along_worst_axis_1e-16_ohm_m2": 19.9}, "structure": {"cell": {"a": 6.798, "c": 4.1}, "sites": [["Mg", "3f", 0.4055, 0, 0], ["Au", "1a", 0, 0, 0], ["Ga", "3g", 0.7471, 0, 0.5], ["Ge", "2d", "1/3", "2/3", 0.5]], "relaxed_in": "r²SCAN", "starting_structure": "a calculated one from the Alexandria database"}, "ground_state": {"method": "r²SCAN", "program": "dft", "energy_above_hull_meV_per_atom": 40, "magnetic_order": "none"}, "notes_on_the_results": {"notes": ["The plasma frequency is 4.59 eV in the ab plane and 4.92 along c, with a root mean square of 4.70. On their own k-mesh, these sums have 0.24 states per eV and atom at the Fermi level.", "The resistivity times λ is 19.9 × 10⁻¹⁶ Ω m² in the ab plane and 17.8 along c, with a harmonic mean of 19.2."]}, "run_times": {"this_property": ["r²SCAN single point with band energies, 2 runs (9 atoms, 360 k-points): 22 s (bands at 48 k-points) and 39 s (bands at 126 k-points) on 4 vCPUs (AMD EPYC).", "r²SCAN single point with band energies, 3 runs (9 atoms, 360 k-points): from 13 s (bands at 288 k-points) to 25 s (bands at 320 k-points) on 16 vCPUs (AMD EPYC), summing to 62 s.", "BoltzTraP2, band interpolation and Boltzmann transport, 3 runs (9 atoms, 6 bands): from 7 s (48 irreducible k-points) to 10 s (288 irreducible k-points) on 4 vCPUs (AMD EPYC), summing to 26 s.", "Together these used 22 vCPU-minutes."]}}